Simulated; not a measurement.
{"formula": "AlO(OH)", "space_group": "Pnma", "property": "the thermal expansion, the Grüneisen parameter, and the volume and bulk modulus when warm", "method": {"name": "quasi-harmonic phonons, starting from the crystal as relaxed in r²SCAN", "program": "The DFT code; the learned potential PET-OMAD; the learned potential PET-MAD; the learned potential PET-OMat", "settings": {"functional": "PBEsol", "axes": true}, "run_in": "PBEsol", "by_quantity": ["bulk modulus: PBEsol, Reuss's bound at 300 K, on the crystal relaxed again in that", "Grüneisen parameter: PBEsol, quasi-harmonic to first order, at 300 K, on the crystal relaxed again in that", "heat capacity: PBEsol, quasi-harmonic to first order, at constant pressure, with the electrons' part, if any, at 300 K, on the crystal relaxed again in that", "linear thermal expansion: PBEsol, quasi-harmonic to first order, at 300 K, on the crystal relaxed again in that; a mean over directions", "mean linear thermal expansion: PBEsol, quasi-harmonic to first order, on the crystal relaxed again in that; a mean over directions"], "in_general": "Phonons at a few wavevectors are calculated with the crystal pulled and pushed, after relaxing it in the chosen functional. Grüneisen's relation gives the expansion, at the volume of 0 K. Further anharmonicity and magnetic disorder are left out. For 50 simple crystals at 300 K, PBEsol and r²SCAN were typically 5–10% off measurement, and one time in ten a quarter off (Adachi, 2009; Corruccini and Gniewek, 1961; others). The DFT code gives the forces and stresses. Our own scripts take the compliance and the phonons by finite differences, and sum over the modes. Learned potentials, on structures that they relaxed, usually guide the choice of wavevectors and swelling.", "caveats": ["Learned potentials only chose its wavevectors and screened its stability.", "This first-order formula was chosen here over the full quasi-harmonic one because it matched measured expansions better, and this crystal may have been among those compared."]}, "caution": "Some of these results are doubtful; see the notes after them.", "values": {"mean_linear_thermal_expansion_at_300_K_by_PBEsol_in_10⁻⁶/K": 7.4, "mean_linear_thermal_expansion_from_300_to_1000_K_by_PBEsol_in_10⁻⁶/K": 10.0, "mean_Grüneisen_parameter_at_300_K_by_PBEsol": 1.16, "thermal_pressure_coefficient_at_300_K_by_PBEsol_in_MPa/K": 3.45, "Reuss_bulk_modulus_at_300_K_by_PBEsol_in_GPa": "154.2 (and 158.5 at 0 K without vibrations)", "heat_capacity_at_constant_pressure_at_300_K_by_PBEsol_in_J/(K·mol_of_atoms)": 13.3, "volume_at_300_K_with_vibrations_by_PBEsol_in_Å³_per_atom": "7.38 (and 7.32 without them)", "mean_linear_thermal_expansion_at_300_K_in_the_full_quasi-harmonic_approximation_by_PBEsol_in_10⁻⁶/K": 7.6, "share_of_the_positive_part_of_the_expansion_at_300_K_that_modes_with_a_negative_Grüneisen_parameter_cancel_by_PBEsol_in_%": 0, "thermal_expansion_along_a_at_300_K_by_PBEsol_in_10⁻⁶/K": 7.9, "thermal_expansion_along_b_at_300_K_by_PBEsol_in_10⁻⁶/K": 6.3, "thermal_expansion_along_c_at_300_K_by_PBEsol_in_10⁻⁶/K": 7.9, "lowest_thermal_expansion_in_any_direction_at_300_K_by_PBEsol_in_10⁻⁶/K": 6.3, "highest_thermal_expansion_in_any_direction_at_300_K_by_PBEsol_in_10⁻⁶/K": 7.9}, "structure": {"cell": {"a": 9.417, "b": 2.843, "c": 4.398}, "sites": [["Al", "4c", 0.1443, 0.25, 0.0466], ["O", "4c", 0.3014, 0.25, 0.7901], ["O", "4c", 0.4462, 0.25, 0.3035], ["H", "4c", 0.4114, 0.25, 0.0899]], "relaxed_in": "r²SCAN", "starting_structure": "a measured one from the Crystallography Open Database"}, "notes_on_the_results": {"notes": ["Thermal expansion, quasi-harmonic to first order, in the DFT code with PBEsol, after relaxing the crystal again in that method, to 7.32 Å³ per atom. The phonons are frozen waves at 4 special wavevectors, in supercells of up to 32 atoms, with the crystal pulled and pushed by up to 0.8%. As a check, a set that samples the zone more coarsely (one special wavevector, in a supercell of 64 atoms) gives a mean coefficient of 7.3 × 10⁻⁶/K and a mean Grüneisen parameter of 1.15. Along an axis the two sets differ by up to 1.1. Both sets were chosen by the learned potentials PET-OMAD and PET-MAD, which give 7.4 and 8.4 × 10⁻⁶/K for the mean coefficient, on structures that the potentials relaxed and DFT didn't.", "At 300 K the mean linear coefficient is 7.4 × 10⁻⁶/K: 7.9 along a, 6.3 along b and 7.9 along c. The mean coefficient is 4.9 at 200 K, 8.8 at 400 K, 9.7 at 500 K, 10.6 at 700 K, 10.9 at 1000 K and 10.9 at 1300 K, and averages 10.0 from 300 to 1000 K. The modes and the stiffness are kept as at 0 K, so a real crystal's coefficient usually rises further when hot. At 100 K these wavevectors give 1.4, which may be far off, since they stand poorly for the lowest modes.", "At 300 K the coefficient is the mean Grüneisen parameter, 1.16, times the heat capacity, 2.98 J/(K cm³), over three times the bulk modulus, 156.2 GPa by Reuss's bound, all at the volume that zero-point motion gives at 0 K. The first two multiply to the thermal pressure coefficient, by which the pressure rises at fixed volume: 3.45 MPa/K. The full quasi-harmonic approximation, which lets the crystal soften as it swells and here, as a simplification, takes each frequency as a straight line in the strain, gives 7.6 × 10⁻⁶/K, and in insulators tends to overshoot.", "The lowest third of the modes, at 307 cm⁻¹ on average and with 56% of their kinetic energy on O, have a Grüneisen parameter of 1.16, and add 3.9 × 10⁻⁶/K to the mean coefficient. For the middle third (537 cm⁻¹, 72% on O) those are 1.20 and 2.8, and for the highest (1423 cm⁻¹, 71% on H) 0.99 and 0.7. In the coarser set of wavevectors the parameters differ from these by up to 0.05, and the frequencies by up to 7%. Modes with a negative Grüneisen parameter cancel under 1% of what the rest adds. In the coarser set that share is 0%.", "If the cell were held, the thermal pressure would grow by 3.87 along a, 3.52 along b and 3.13 along c, in MPa/K. The compliances that turn that into strain, at the volume of 0 K, are S₁₁ = 3.38, S₂₂ = 2.87, S₃₃ = 3.99, S₁₂ = −0.70, S₁₃ = −0.86 and S₂₃ = −0.35 per TPa.", "Zero-point motion changes the static crystal's volume by +0.45%, and warming to 300 K by a further +0.30%, which makes 7.38 Å³ per atom. That takes the bulk modulus from the static crystal's 158.5 GPa to 154.2. The heat capacity at 300 K is 13.2 J/(K·mol of atoms) at constant volume, and 13.3 at constant pressure.", "The calculated modes' frequencies follow, in cm⁻¹ at the volume of 0 K, with each one's Grüneisen parameter under an even pressure in brackets. At q = (1/2, 0, 0), which stands for 25.0% of the zone: 2 × 105 (1.73), 2 × 105 (0.91), 2 × 171 (1.76), 2 × 260 (0.65), 2 × 308 (1.49), 2 × 355 (1.51), 2 × 372 (0.99), 2 × 377 (1.21), 2 × 407 (1.10), 2 × 462 (1.59), 2 × 513 (0.96), 2 × 522 (0.98), 2 × 541 (1.09), 2 × 590 (1.01), 2 × 601 (0.94), 2 × 644 (1.15), 2 × 662 (1.35), 2 × 748 (0.78), 2 × 1069 (1.08), 2 × 1133 (0.98), 2 × 1225 (0.89), 2 × 1255 (0.85), 2 × 2647 (−1.77), 2 × 2703 (−1.61). At q = (1/2, 0, 1/2), which stands for 25.0% of the zone: 2 × 168 (0.28), 2 × 177 (1.61), 2 × 243 (0.79), 2 × 298 (1.24), 2 × 327 (2.09), 2 × 336 (1.64), 2 × 345 (1.72), 2 × 376 (1.20), 2 × 379 (0.80), 2 × 467 (1.27), 2 × 506 (2.06), 2 × 516 (0.88), 2 × 528 (1.00), 2 × 535 (1.04), 2 × 601 (1.15), 2 × 652 (0.97), 2 × 736 (0.98), 2 × 756 (0.94), 2 × 1096 (1.02), 2 × 1109 (1.03), 2 × 1155 (0.77), 2 × 1238 (0.76), 2 × 2635 (−1.84), 2 × 2817 (−1.29). At q = (1/2, 1/2, 0), which stands for 25.0% of the zone: 4 × 304 (0.84), 4 × 317 (0.72), 4 × 351 (1.05), 4 × 412 (1.83), 4 × 447 (1.61), 4 × 551 (1.46), 4 × 565 (0.96), 4 × 632 (0.77), 4 × 667 (1.09), 4 × 1125 (0.90), 4 × 1217 (0.79), 4 × 2606 (−1.92). At q = (1/2, 1/2, 1/2), which stands for 25.0% of the zone: 4 × 282 (0.65), 4 × 320 (0.89), 4 × 380 (1.35), 4 × 413 (1.68), 4 × 439 (1.09), 4 × 518 (0.79), 4 × 558 (1.26), 4 × 627 (1.19), 4 × 667 (1.03), 4 × 1125 (0.83), 4 × 1228 (0.88), 4 × 2639 (−1.81). Here q is in the reciprocal axes of the conventional cell.", "In DFT the crystal is stable at the wavevectors that were calculated, near the volume that zero-point motion gives it, and hasn't been tested elsewhere. It is stable throughout the zone in the learned potentials PET-OMAD, PET-MAD and PET-OMat, on structures that the potentials relaxed and DFT didn't. Left out are defects, melting and other changes of phase, and any anharmonicity beyond the modes' shift with strain."], "on_the_method": {"caveats": ["The modes and the stiffness are kept as at 0 K, so a real crystal's coefficient usually rises further when hot. At 100 K these wavevectors give 1.4, which may be far off, since they stand poorly for the lowest modes."]}}, "run_times": {"this_calculation": ["PBEsol single point, 202 runs: from 3 s (16 atoms, 80 k-points) to 10 s (32 atoms, 48 k-points) on 4 vCPUs (AMD EPYC), summing to 27 min.", "PBEsol single point, 42 runs (64 atoms, 24 k-points): 6 to 28 s each on 16 vCPUs, summing to 6.5 min.", "PBEsol relaxation (16 atoms, 80 k-points, 8 steps): 5 s on 4 vCPUs (AMD EPYC).", "The learned potential PET-OMAD, relaxation, and quasi-harmonic phonons in supercells (16-atom unit cell): 4.8 min on 4 vCPUs (Intel Xeon).", "The learned potential PET-MAD, relaxation, and quasi-harmonic phonons in supercells (16-atom unit cell): 7.0 min on 4 vCPUs (Intel Xeon).", "The learned potential PET-OMat, relaxation, and quasi-harmonic phonons in supercells (16-atom unit cell): 5.0 min on 4 vCPUs (Intel Xeon).", "Together these used 4.7 vCPU-hours."]}}